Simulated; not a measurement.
{"formula": "YInO3", "space_group": "Pnma", "property": "large polarons", "method": {"name": "r²SCAN, by Fröhlich's model and Feynman's solution of it, from the band masses, the Born charges and the vibrations at Γ", "program": "dft", "known_error": "In our tests on six simple semiconductors and halides, the electrons' coupling lay within 20% of the value that follows from measurements in five (listed by Devreese, arXiv:cond-mat/0004497) and was half of it in CuCl (whose measured phonon we took from memory), and holes, edges of d or f bands and compounds of Pb, Bi or Po weren't tested."}, "notes": ["Spin–orbit coupling is left out. Where the edge is made of the p, d or f levels of In, it can change a mass severalfold, and the other values change with the mass.", "Masses are in electron masses, at the polar phonons' energy from each band edge, and α is the Fröhlich coupling. The model leaves out short-range forces, which can trap a carrier whatever its α.", "The remaining notes are on the crystal's structure and ground state.", "The gap in r²SCAN is typically 20 to 30% too narrow, by our tests."], "caution": "The crystal's structure or ground state is in some doubt; see the notes after the results.", "structure": {"cell": {"a": 5.809, "b": 8.117, "c": 5.483}, "sites": [["Y", "4c", 0.065, 0.25, 0.4771], ["In", "4a", 0, 0, 0], ["O", "4c", 0.4309, 0.25, 0.6429], ["O", "8d", 0.1913, 0.5744, 0.6872]], "relaxed_in": "r²SCAN", "starting_structure": "a calculated one from the Materials Cloud three-dimensional crystals database, as copied in the data set Massive Atomic Diversity"}, "values": {"electron_frohlich_coupling": 2.14, "electron_polaron_binding_meV": 117, "electron_polaron_mass_m_e": 0.59, "hole_frohlich_coupling": 4.04, "hole_polaron_binding_meV": 225, "hole_polaron_mass_m_e": 3.7, "mean_longitudinal_polar_phonon_meV": 53}, "ground_state": {"method": "r²SCAN", "program": "dft", "energy_above_hull_meV_per_atom": 44, "magnetic_order": "none"}, "notes_on_the_results": {"notes": ["ε∞ is 4.22 and ε₀ is 35.9, and 1/ε∞ − 1/ε₀, as a mean over directions, is 0.204. The longitudinal polar modes that screen most lie between 21 and 81 meV. One mean stands for them only roughly.", "Electrons, at Γ: the conductivity mass is 0.39, and α uses ⟨√m⟩² = 0.39. Summed over the polar modes, α is 2.14, and with a mean phonon of 53 meV the length √(ħ/2mω) is 13.5 Å. The polaron is bound by 117 meV, and its mass is 0.59.", "Holes, at Γ: the conductivity mass is 1.2, and α uses ⟨√m⟩² = 1.4. Summed over the polar modes, α is 4.04, and with a mean phonon of 53 meV the length √(ħ/2mω) is 7.3 Å. The polaron is bound by 225 meV, and its mass is 3.7. By direction and band, the masses run from about 0.70 to 2.7 or more, so one mass stands for them only roughly.", "The remaining notes are on the crystal's structure and ground state.", "Another structure of this formula, a measured one (COD 4031663) in space group P6_3cm, lies 40 meV per atom below the crystal."]}, "run_times": {"this_property": ["r²SCAN DFPT Γ-point phonons, permittivity and Born charges with their ground state (20 atoms, 36 k-points, 144-point k-mesh for the field's response in a reduced basis): 2.8 min on 16 vCPUs (AMD EPYC).", "r²SCAN single point with band energies (20 atoms, 36 k-points, bands at 56 k-points): 11 s on 16 vCPUs (AMD EPYC).", "r²SCAN single point with band energies (20 atoms, 36 k-points, bands at 4 k-points): 6 s on 4 vCPUs (AMD EPYC).", "Together these used 48 vCPU-minutes."]}}